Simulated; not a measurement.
{"formula": "SrCaB12", "space_group": "P4/mmm", "property": "plasma frequency and Fermi velocity", "method": {"name": "r²SCAN", "program": "The DFT code and BoltzTraP2 26.3.1", "known_error": "In our tests on 28 metals, its plasma frequencies missed the measured ones by 13% in the median and were mostly too high, most of all in the magnets Fe and FeSn, at 1.7 and 2.6 times the measured."}, "caution": "Some of these results are doubtful; see the notes after them.", "structure": {"cell": {"a": 4.163, "c": 8.326}, "sites": [["Sr", "1a", 0, 0, 0], ["Ca", "1b", 0, 0, 0.5], ["B", "2h", 0.5, 0.5, 0.1024], ["B", "2h", 0.5, 0.5, 0.3997], ["B", "8t", 0.2027, 0.5, 0.252]], "relaxed_in": "r²SCAN", "starting_structure": "a calculated one, made by putting other elements into a structure from the Materials Project or the Crystallography Open Database and relaxing it with the learned potential PET-OMat"}, "values": {"plasma_frequency_eV": null, "rms_fermi_velocity_1e5_m_per_s": null, "resistivity_times_mean_free_path_1e-16_ohm_m2": null}, "ground_state": {"method": "r²SCAN", "program": "dft", "energy_above_hull_meV_per_atom": 0, "magnetic_order": "none"}, "notes_on_the_results": {"notes": ["BoltzTraP2 interpolated the bands from 6072 irreducible k-points. The sums over the Fermi surface are at 300 K, without spin–orbit coupling. The plasma frequency is Drude's, unscreened. All electrons are taken to have one mean free path λ, which isn't calculated. Correlations that make electrons heavier are left out. The figures below failed a check, so they are only a guide, and aren't given as values.", "The plasma frequency is 0.42 eV in all directions. The root-mean-square velocity is 2.58 × 10⁵ m/s. On their own k-mesh, these sums have 0.010 states per eV and atom at the Fermi level.", "The resistivity times λ is 793 × 10⁻¹⁶ Ω m² in the ab plane and 798 along c, with a harmonic mean of 795.", "With under 0.02 states per eV and atom at the Fermi level the sums are unsure, since the k-meshes may miss or misjudge such small pockets of carriers. The valence and conduction bands overlap by next to nothing, if at all, so the number of carriers depends strongly on the temperature.", "The remaining notes are on the crystal's structure and ground state.", "The ground state's bands, in r²SCAN, touch or overlap only slightly, and that functional can close a real gap."]}, "run_times": {"this_property": ["r²SCAN single point with band energies (14 atoms, 294 k-points, bands at 60 k-points): 14 s on 4 vCPUs (AMD EPYC).", "r²SCAN single point with band energies, 12 runs (14 atoms, 294 k-points): from 7 s (bands at 147 k-points) to 25 s (bands at 2,295 k-points) on 16 vCPUs (AMD EPYC), summing to 2.6 min.", "BoltzTraP2, band interpolation and Boltzmann transport, 5 runs (14 atoms, 5 bands): from 4 s (60 irreducible k-points) to 48 s (2,295 irreducible k-points) on 4 vCPUs (AMD EPYC), summing to 69 s.", "BoltzTraP2, band interpolation and Boltzmann transport (14 atoms, 5 bands, 6,072 irreducible k-points): 3.0 min on 32 vCPUs (AMD EPYC).", "Together these used 2.4 vCPU-hours."]}}